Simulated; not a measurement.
{"material": "amorphous C₅₅H₄₅ at 2.090 g/cm³", "family": "covalent amorphous films", "design": {"base": "C", "second": "H", "second_percent": 45, "third": null, "third_percent": 0, "fourth": null, "fourth_percent": 0, "packing": 88}, "nominal_atomic_percent": {"C": 55.0, "H": 45.0}, "method": "One cell of this glass, which learned potentials quenched from the melt and DFT then relaxed. One cell's values scatter about the glass's. Springs hindered gas molecules from forming while it was hot, and where there is Si they also hinder any O from bonding to C or H. The density is an input. So fast a quench leaves far more dangling bonds than a real film has, and the composition may really crystallise or unmix. VASP then calculated the cells in r²SCAN+rVV10 at one k-point, without spin. A cell counts as relaxed if no force is over 0.15 eV/Å. A learned potential proposes how the ions follow a strain or a field, and directions in which it slides are pinned. That can leave one cell's modulus a fifth too high. The moduli are Voigt's averages, an upper bound. Neighbours are counted within 0.4 Å of the sum of their covalent radii but not across four-membered rings, and their means are over the atoms other than hydrogen. The mean bond length averages each kind of bond's median, and leaves out bonds to hydrogen. The formation energy is from the elements' crystals and molecules, whose runs had their own cutoff and k-meshes, with no correction. The electrons' responses are plain r²SCAN's. The spectrum is of independent electrons on a finer mesh, with the empty bands raised by HSE06's shift. The index is at 633 nm, from ε∞ in a finite field, with that spectrum's dispersion. A defect's absorption can pull a cell's index below √ε∞.", "check_against_measurements": {"summary": "Against measurements on deposited films, at their measured densities, this method's mean error, and its root-mean-square error in a change, were: Young's modulus 15% high and 31% (9 cases, and 4 with no value); index 31% high and 76% (10 cases, and 7 with no value); dielectric constant κ 4% low and 23% (13 cases, and 1 with no value). Over amorphous materials of all sorts, they were 1% high and 2% for 50 bond lengths, and 1% high and 13% for 53 coordination numbers. The index did no better than predicting no change. No formation energy or thermal conductivity was compared.", "properties": {"Young's modulus": {"bar": "missed, with an error in a change of 31%, against a bar of 22% and 143% for predicting no change", "least_change_taken_as_resolved": "37%"}, "dielectric constant κ": {"bar": "missed, with an error in a change of 23%, against a bar of 15% and 40% for predicting no change", "least_change_taken_as_resolved": "27%"}, "mean bond length": {"bar": "missed, with an error in a change of 2.7% among films, against a bar of 2% and 22% for predicting no change", "least_change_taken_as_resolved": "4%"}, "mean coordination number": {"bar": "missed, with an error in a change of 13% (15% among films), against a bar of 10% and 69% for predicting no change", "least_change_taken_as_resolved": "17%"}}, "failed": {"refractive index": "an error in a change of 76%, against a bar of 3.5% and 18% for predicting no change"}}, "atoms_in_the_cell": {"C": 81, "H": 66}, "density_g_per_cm3": 2.09, "youngs_modulus_gpa": 223.731, "mean_coordination": 3.531, "mean_bond_length_angstrom": 1.505, "formation_energy_ev_per_atom": 0.191, "pressure_gpa": 13.002, "bulk_modulus_gpa": 168.206, "shear_modulus_gpa": 87.51, "hse06_gap_between_levels_at_gamma_ev": 0.571, "failures": ["It gave no response to a field. Its ε∞ was very uneven or far too large, as a level in the gap can make it, and is left out."], "structure_from_the_learned_potential": {"cubic_cell_side_angstrom": 9.382, "positions_angstrom": {"C": [[0.486, 1.926, 5.771], [1.435, 5.397, 5.567], [0.115, 5.13, 2.815], [3.453, 1.035, 3.345], [5.045, 4.109, 5.14], [8.94, 1.017, 9.022], [1.807, 0.015, 5.872], [1.485, 9.051, 4.418], [1.782, 6.615, 4.779], [6.827, 1.928, 7.883], [4.359, 4.003, 1.794], [3.677, 8.262, 1.326], [5.21, 7.117, 7.609], [7.719, 0.911, 3.153], [1.257, 7.653, 1.941], [5.306, 8.769, 5.791], [1.556, 4.224, 7.834], [9.281, 3.77, 0.816], [3.125, 2.501, 8.642], [9.235, 5.038, 1.477], [0.016, 2.638, 1.611], [0.926, 0.858, 6.686], [6.769, 0.135, 3.785], [3.279, 5.916, 0.697], [2.829, 2.809, 6.253], [5.607, 2.036, 8.81], [0.734, 0.679, 8.03], [8.876, 6.335, 0.788], [7.993, 6.476, 5.19], [0.956, 7.862, 8.879], [0.102, 7.511, 7.739], [8.2, 2.214, 3.847], [4.058, 3.773, 6.249], [6.622, 5.636, 3.217], [4.481, 5.195, 1.106], [8.822, 7.686, 4.797], [3.076, 3.472, 2.33], [0.087, 2.721, 3.091], [0.496, 4.051, 3.624], [6.571, 6.23, 4.631], [6.675, 4.841, 6.829], [8.181, 9.062, 9.16], [7.829, 7.234, 1.573], [1.188, 4.137, 4.797], [0.08, 4.042, 7.633], [2.417, 3.027, 7.66], [3.989, 8.523, 5.434], [3.707, 5.061, 6.995], [4.227, 1.527, 8.425], [2.203, 5.323, 6.926], [7.103, 3.253, 4.065], [8.667, 3.576, 8.833], [2.373, 8.637, 2.014], [6.95, 4.332, 3.091], [1.538, 9.105, 8.737], [8.684, 1.752, 5.193], [1.648, 2.831, 5.301], [5.704, 1.699, 5.346], [6.043, 0.419, 4.971], [3.707, 7.271, 0.197], [0.724, 7.203, 0.672], [5.424, 3.188, 2.024], [8.006, 2.195, 8.775], [0.934, 7.655, 4.679], [8.328, 0.482, 1.915], [4.685, 6.147, 6.581], [6.779, 3.592, 1.805], [5.172, 7.086, 9.135], [2.969, 8.87, 6.346], [2.974, 1.952, 2.233], [5.563, 8.345, 7.125], [5.703, 5.946, 0.681], [5.786, 5.367, 5.73], [6.02, 2.978, 4.848], [6.477, 6.529, 1.947], [3.669, 8.103, 4.076], [2.7, 9.076, 3.454], [3.104, 6.686, 4.094], [8.139, 8.165, 7.993], [7.913, 8.706, 1.063], [9.142, 1.33, 1.138]], "H": [[6.048, 7.184, 4.597], [4.237, 9.16, 1.068], [0.681, 0.281, 4.03], [1.453, 6.79, 2.55], [8.509, 8.088, 3.843], [3.254, 9.032, 7.365], [2.54, 5.932, 1.489], [1.949, 1.737, 1.981], [7.894, 6.563, 6.256], [2.938, 2.874, 0.244], [8.552, 8.516, 5.447], [3.217, 1.808, 6.15], [4.296, 7.778, 2.06], [5.517, 3.085, 9.088], [4.684, 3.245, 6.962], [7.39, 7.403, 8.145], [5.885, 1.519, 0.349], [6.405, 5.355, 0.099], [0.558, 7.85, 6.827], [4.059, 0.613, 8.988], [8.471, 6.106, 9.195], [2.032, 6.299, 7.373], [6.006, 9.024, 7.828], [4.158, 6.814, 5.913], [7.098, 5.645, 7.42], [3.531, 1.638, 1.36], [7.496, 2.189, 0.344], [3.13, 7.569, 8.723], [4.613, 8.101, 3.552], [2.34, 0.129, 9.312], [6.775, 2.6, 7.05], [2.984, 3.798, 3.366], [0.038, 6.082, 3.277], [4.218, 1.194, 7.403], [1.95, 0.134, 1.55], [8.043, 1.047, 5.687], [5.852, 7.356, 2.266], [6.079, 4.264, 7.525], [5.713, 7.989, 0.043], [3.526, 1.52, 4.309], [3.906, 4.854, 8.047], [0.806, 1.958, 3.358], [7.803, 4.246, 8.832], [4.485, 0.763, 3.125], [8.269, 7.325, 2.551], [7.395, 2.717, 1.805], [7.47, 4.225, 6.439], [3.003, 6.327, 3.074], [6.953, 4.165, 0.923], [7.843, 8.71, 7.104], [6.6, 8.548, 3.35], [3.815, 5.996, 4.508], [4.569, 4.381, 4.201], [0.437, 8.153, 2.453], [4.969, 1.703, 6.116], [2.223, 3.913, 1.825], [9.37, 6.444, 7.674], [8.503, 5.543, 4.996], [0.454, 5.648, 5.952], [5.278, 2.255, 2.536], [9.046, 4.995, 7.352], [2.009, 2.308, 4.422], [9.228, 3.397, 6.802], [2.763, 5.374, 9.302], [1.639, 4.538, 8.871], [6.925, 0.949, 7.447]]}}, "structure_relaxed_by_dft": {"cubic_cell_side_angstrom": 9.382, "positions_angstrom": {"C": [[0.487, 1.92, 5.774], [1.449, 5.391, 5.576], [0.125, 5.149, 2.808], [3.437, 1.032, 3.349], [5.046, 4.124, 5.144], [8.946, 1.024, 9.011], [1.803, 0.009, 5.88], [1.481, 9.035, 4.42], [1.794, 6.609, 4.787], [6.856, 1.918, 7.823], [4.349, 3.933, 1.711], [3.676, 8.359, 1.301], [5.209, 7.146, 7.625], [7.731, 0.912, 3.142], [1.269, 7.613, 1.935], [5.31, 8.812, 5.826], [1.577, 4.22, 7.847], [9.27, 3.774, 0.813], [3.131, 2.462, 8.638], [9.233, 5.053, 1.479], [0.026, 2.655, 1.595], [0.901, 0.854, 6.683], [6.78, 0.139, 3.763], [3.301, 5.975, 0.827], [2.834, 2.806, 6.258], [5.628, 2.009, 8.743], [0.714, 0.676, 8.017], [8.854, 6.336, 0.79], [7.99, 6.469, 5.192], [0.956, 7.827, 8.843], [0.075, 7.483, 7.721], [8.219, 2.21, 3.84], [4.061, 3.772, 6.26], [6.603, 5.624, 3.214], [4.484, 5.165, 1.078], [8.828, 7.674, 4.798], [3.053, 3.455, 2.273], [0.103, 2.736, 3.084], [0.506, 4.064, 3.628], [6.569, 6.235, 4.632], [6.692, 4.843, 6.848], [8.174, 9.073, 9.135], [7.808, 7.236, 1.561], [1.196, 4.132, 4.799], [0.098, 4.048, 7.631], [2.421, 3.011, 7.667], [4.007, 8.567, 5.455], [3.723, 5.06, 7.028], [4.239, 1.502, 8.378], [2.218, 5.324, 6.938], [7.109, 3.256, 4.062], [8.666, 3.585, 8.82], [2.361, 8.633, 2.031], [6.944, 4.33, 3.093], [1.515, 9.082, 8.721], [8.695, 1.742, 5.174], [1.645, 2.82, 5.309], [5.71, 1.699, 5.332], [6.052, 0.428, 4.957], [3.734, 7.29, 0.232], [0.723, 7.185, 0.652], [5.387, 3.095, 1.939], [8.013, 2.206, 8.757], [0.94, 7.635, 4.672], [8.338, 0.482, 1.892], [4.705, 6.136, 6.594], [6.754, 3.553, 1.825], [5.195, 7.09, 9.159], [2.974, 8.899, 6.356], [2.935, 1.933, 2.237], [5.551, 8.387, 7.175], [5.717, 5.923, 0.659], [5.794, 5.366, 5.754], [6.019, 2.987, 4.828], [6.452, 6.516, 1.932], [3.684, 8.124, 4.099], [2.695, 9.066, 3.467], [3.135, 6.701, 4.149], [8.122, 8.158, 7.973], [7.925, 8.706, 1.04], [9.137, 1.338, 1.125]], "H": [[6.04, 7.189, 4.592], [4.115, 9.292, 0.953], [0.678, 0.272, 4.031], [1.478, 6.719, 2.51], [8.519, 8.072, 3.837], [3.23, 9.071, 7.384], [2.742, 6.092, 1.744], [1.902, 1.717, 2.017], [7.891, 6.555, 6.26], [2.936, 2.819, 0.244], [8.567, 8.514, 5.447], [3.227, 1.807, 6.143], [4.393, 8.014, 2.027], [5.545, 3.06, 9.025], [4.695, 3.228, 6.953], [7.371, 7.405, 8.161], [5.906, 1.486, 0.284], [6.427, 5.347, 0.065], [0.527, 7.798, 6.797], [4.079, 0.563, 8.897], [8.448, 6.093, 9.198], [2.033, 6.298, 7.397], [5.974, 9.053, 7.911], [4.168, 6.757, 5.925], [7.109, 5.65, 7.445], [3.465, 1.594, 1.354], [7.482, 2.219, 0.311], [3.134, 7.545, 8.75], [4.622, 8.118, 3.558], [2.186, 0.138, 0.05], [6.818, 2.606, 6.998], [2.968, 3.834, 3.294], [9.374, 6.093, 3.284], [4.208, 1.205, 7.345], [1.883, 0.123, 1.604], [8.057, 1.018, 5.651], [5.801, 7.327, 2.25], [6.089, 4.269, 7.545], [5.755, 7.983, 0.071], [3.52, 1.516, 4.316], [3.902, 4.856, 8.086], [0.836, 1.988, 3.363], [7.803, 4.256, 8.817], [4.468, 0.757, 3.122], [8.239, 7.333, 2.547], [7.393, 2.696, 1.829], [7.495, 4.229, 6.465], [3.065, 6.35, 3.122], [6.955, 4.14, 0.953], [7.82, 8.692, 7.074], [6.593, 8.558, 3.309], [3.834, 6.001, 4.567], [4.579, 4.418, 4.201], [0.441, 8.065, 2.482], [4.995, 1.712, 6.124], [2.204, 3.887, 1.744], [9.33, 6.416, 7.674], [8.491, 5.525, 4.999], [0.465, 5.635, 5.958], [5.242, 2.135, 2.402], [9.071, 5.001, 7.337], [2.011, 2.302, 4.423], [9.254, 3.402, 6.795], [2.532, 5.493, 0.211], [1.68, 4.527, 8.886], [6.984, 0.948, 7.37]]}}, "run_times": ["melt and quenches on learned NEPs in LAMMPS, and an anneal on PET-MAD-S 1.6, 6 runs (146 to 147 atoms): 6,718 to 10,840 s each on 4 vCPUs (AMD EPYC, Intel Xeon).", "r²SCAN+rVV10 relaxation in VASP, 6 runs (146 to 147 atoms): 303 to 1,554 s each on 16 vCPUs (AMD EPYC, Intel Xeon).", "r²SCAN response to a field in VASP, with no result: 2,896 s on 16 vCPUs (AMD EPYC).", "r²SCAN+rVV10 elastic constants in VASP, 6 runs (146 to 147 atoms): 657 to 974 s each on 16 vCPUs (AMD EPYC).", "HSE06 levels in VASP, 4 runs (146 to 147 atoms): 58 to 349 s each on 16 vCPUs (AMD EPYC, Intel Xeon).", "r²SCAN optical spectrum in VASP, 4 runs (146 to 147 atoms): 245 to 394 s each on 16 vCPUs (AMD EPYC, Intel Xeon).", "r²SCAN response to a field in VASP, 3 runs (146 to 147 atoms): 800 to 2,838 s each on 16 vCPUs (AMD EPYC).", "a step, with no result: 2,430 s on 16 vCPUs (Intel Xeon).", "r²SCAN+rVV10 force constants in VASP, 3 runs (146 to 147 atoms): 452 to 676 s each on 16 vCPUs (AMD EPYC)."]}